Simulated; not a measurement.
{"formula": "Sc4AuSbO", "space_group": "Cmcm", "property": "Mössbauer parameters", "of": {"nucleus": "121Sb"}, "method": {"name": "r²SCAN", "program": "dft", "known_error": "In our tests its isomer shifts missed 16 measured ones by 0.5 mm/s on average, and its quadrupole couplings missed 83 measured ones of various elements, three of them Sb's, by 10% in the median."}, "notes": ["The parameters are for atoms at rest. Velocities are for the γ ray of 37.13 keV. The coupling is eQVzz, for the ground level's tabulated quadrupole moment Q of −543 mb (Stone, IAEA, INDC(NDS)-0833, 2021).", "The isomer shift is against InSb, from the density at the nucleus by a straight line that is fitted to the measured shifts of 16 sites. In our tests that line put InSb itself at +0.47 mm/s, and not at zero. How well it ranks similar crystals hasn't been tested.", "Spin–orbit coupling is left out, which can move the gradients at and beside Au and Sb. In our tests it moved some heavy elements' by next to nothing, and Bi's in Bi₂Se₃ by over half."], "structure": {"cell": {"a": 6.018, "b": 14.889, "c": 6.032}, "sites": [["Sc", "4c", 0, 0.0645, 0.25], ["Sc", "4c", 0, 0.4105, 0.25], ["Sc", "8d", 0.25, 0.25, 0], ["Au", "4c", 0, 0.8811, 0.25], ["Sb", "4c", 0, 0.6065, 0.25], ["O", "4c", 0, 0.2564, 0.25]], "relaxed_in": "r²SCAN", "starting_structure": "a calculated one from the Alexandria database"}, "values": {"sites": {"Sb": {"isomer_shift_mm_per_s": 1.84, "quadrupole_coupling_mm_per_s": 2.04, "Vzz_1e21_V_per_m2": -4.65, "asymmetry": 0.19, "Vzz_axis": "along b (towards a neighbouring Sc)"}}}, "ground_state": {"method": "r²SCAN", "program": "dft", "energy_above_hull_meV_per_atom": 71, "magnetic_order": "none"}, "notes_on_the_results": {"notes": ["By Löwdin's projections, Sb's valence shell holds 1.56 s and 4.12 p electrons, of which the p orbital along the axis of Vzz holds 1.39 electrons, and the two across it 1.37 each on average. These counts move charge from anions to cations, so they compare only between sites with like neighbours, and to about 0.03 electron. In our tests an imbalance of under 0.2 electron followed the gradient poorly. In a few test crystals an s electron was worth about −19 mm/s of shift, and a p electron +1."]}, "run_times": {"this_property": ["r²SCAN single point with electric field gradients, 2 runs (14 atoms): 12 s (320 k-points) and 20 s (864 k-points) on 16 vCPUs (AMD EPYC).", "r²SCAN single point (14 atoms, 320 k-points): 15 s on 16 vCPUs (AMD EPYC).", "Together these used 13 vCPU-minutes."]}}